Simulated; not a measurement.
{"formula": "Lu2MgSe4", "space_group": "Fd-3m", "property": "band gap", "method": {"name": "HSE06, without phonons or spin–orbit coupling, but for the values that name the coupling", "program": "dft", "known_error": "In our tests on 150 semiconductors to which it gave 1 to 4 eV, HSE06 missed the measured gap by 0.3 eV on average, and was up to about 1 eV too narrow in ionic ones."}, "notes": ["The change that spin–orbit coupling makes to the gap is from HSE06 made self-consistent with it.", "In our tests on 16 gaps under 4 eV, HSE06 with the coupling was 0.2 eV narrower than measured on average, and it can be 1 eV narrower in an ionic crystal."], "caution": "The crystal's structure or ground state is in some doubt; see the notes after the results.", "values": {"band_gap_eV": 2.27, "gap_type": "direct", "valence_top_at": "Γ", "conduction_bottom_at": "Γ", "least_direct_gap_eV": 2.27, "band_gap_with_spin_orbit_eV": 2.1, "least_direct_gap_with_spin_orbit_eV": 2.1}, "structure": {"origin_choice": 2, "cell": {"a": 11.406}, "sites": [["Lu", "16c", 0, 0, 0], ["Mg", "8b", 0.375, 0.375, 0.375], ["Se", "32e", 0.2447, 0.2447, 0.2447]], "relaxed_in": "r²SCAN+rVV10", "starting_structure": "a calculated one from the Materials Project"}, "ground_state": {"method": "r²SCAN+rVV10", "program": "dft", "energy_above_hull_meV_per_atom": 0, "band_gap_eV": 1.84, "magnetic_order": "none"}, "notes_on_the_results": {"notes": ["The remaining notes are on the crystal's structure and ground state.", "Learned potentials relaxed some other structures of this formula and put them higher, and DFT didn't calculate them, so one may still be lower."]}, "run_times": {"this_property": ["HSE06 single point with band energies (14 atoms, 3×3×3 k-mesh, bands at 1 k-point): 32 s on 16 vCPUs (AMD EPYC).", "r²SCAN+SOC single point with band energies (14 atoms, 16 k-points, with a search for the band edges over many further k-points): 13 s on 16 vCPUs (AMD EPYC).", "HSE06+SOC single point (14 atoms, 3×3×3 k-mesh): 86 s on 32 vCPUs (AMD EPYC).", "r²SCAN single point, 2 runs (14 atoms): 6 s (3×3×3 k-mesh) and 13 s (5×5×5 k-mesh) on 4 vCPUs.", "r²SCAN single point with band energies, 2 runs (14 atoms, 3×3×3 k-mesh): 9 s (bands at 22 k-points) and 9 s (bands at 2 k-points) on 4 vCPUs.", "Together these used 60 vCPU-minutes."]}}